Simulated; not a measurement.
{"fragment": "CH3NH", "formula": "CH4N", "face": "RuAl(110)", "about": "Part of a network of reactions for the thermal atomic layer deposition of RuAl on itself. The slab was cut from the crystal at rev-vdW-DF2's lattice (a = 2.993 Å), and is 6.3 Å thick, with its lowest 50% of atoms held and Al and Ru outermost. In rev-vdW-DF2 its surface energy is 42% above that of the lowest face that was tried, (100), at chemical potentials midway between those of the film's equilibria with its two neighbouring solids. In rev-vdW-DF2's tests of this slab with Cl, CO and an adatom, a finer k-mesh than the energies' moved an energy of adsorption by up to 0.007 eV (0.4%), a wider cell (where the site was the same) by 0.01 eV (0.6%), and more held layers by 0.05 eV (2.7%), where the percentages are of those energies' mean size. The clean slab has no moment in rev-vdW-DF2, but r²SCAN+rVV10 has a magnetic state that is 1 meV an atom lower, which isn't used.", "method": "Plane-wave PAW DFT. rev-vdW-DF2 made the structures and vibrations, from starts that learned potentials proposed, and r²SCAN+rVV10, optB88-vdW and RPBE are single points on those structures. optB88-vdW is close kin to rev-vdW-DF2, so their agreement shows little, and RPBE has no dispersion, so it binds large fragments too weakly. A star marks what is adsorbed. Each fragment is alone in its cell on a clean face, where a film that grows is crowded and rough. Energies are electronic, with no zero-point energy unless they say so. The slab is Al32Ru32, with its lowest 32 atoms held, in a cell of 1.01 nm² by 22.5 Å, with a dipole correction. Its k-mesh is 2×2 shifted for structures and 3×3 for energies, which are extrapolated from a Gaussian smearing of 0.2 eV. Each energy had a search for lower electronic states. rev-vdW-DF2's also tested for a magnet, and the other methods have spin only where it found one. Free molecules and solids were relaxed in rev-vdW-DF2 too, in cells and meshes of their own, and each method has one cutoff for them and the slab. Atoms count as bonded within 1.22 times the sum of their covalent radii plus 0.1 Å, and hollows of different stacking aren't told apart. Wavenumbers are with the slab held still, so by the reduced mass the stretch of a bond to one of its atoms is too low, by up to about half where that atom is much the lighter.", "search": "The learned potential PET-MAD relaxed 40 starts, which were made by docking it at random sites. It then tried 16 changes to the lowest. Another learned potential relaxed 96 more starts. DFT relaxed 4 of the proposed structures.", "known_errors": ["Against 9 binding energies of H, O and small molecules on Ru, Rh and Ir, derived from measurements, the mean absolute error was 0.33 eV (29% of the mean size) in rev-vdW-DF2, 0.49 (43%) in r²SCAN+rVV10, 0.33 (29%) in optB88-vdW and 0.29 (25%) in RPBE. In rev-vdW-DF2, all of them were too strong. RPBE's error is mostly that of NH₃ and two alkanes, which it binds too weakly or not at all. In rev-vdW-DF2, 7 differences between them of over 0.2 eV (0.61 on average) were 25% off, and 100% had the right sign. So rev-vdW-DF2 missed our pass mark (0.2 eV and 25%, with differences under 50% off and 85% right in sign). Trends between faces are barely tested. No measured case had a halogen, a precursor or a large ligand, or was on Mo or a compound.", "A random 75 early fragments were searched again, about three times as hard and from another seed. In rev-vdW-DF2 that found a state over 0.1 eV lower (3% of a mean formation energy) in 6 of them, by at most 0.8 eV. The larger ones among them had had about 50 to 65 starts on PET-MAD, where later ones have 112."], "first_starts_that_became_something_else_on_PET-MAD": {"CHNH* + 2 H*": 1}, "formation_energy_eV": {"reaction": "CH4(g) + NH3(g) → CH3NH* + 1.5 H2(g)", "rev-vdW-DF2": 0.26, "r²SCAN+rVV10": 0.28, "optB88-vdW": 0.25, "RPBE": 1.05, "range": "0.80 eV, 174% of their mean size (0.03 eV without RPBE)", "signs": "agree"}, "in_rev-vdW-DF2": {"bonded": "N to 2 Ru", "bonds_to_the_slab_Å": {"N5–Ru(s)": [2.11, 2.11]}, "own_bonds_Å": {"C1–H2": 1.1, "C1–H3": 1.1, "C1–H4": 1.1, "C1–N5": 1.48, "N5–H6": 1.03}, "bader_charge_e": -0.34, "bader_charges_e": {"C1": 0.3, "H2": 0.02, "H3": -0.01, "H4": 0.02, "N5": -1.01, "H6": 0.34}, "work_function_eV": {"clean": 4.91, "with_it": 4.39}, "d_band_centre_of_the_bonded_atoms_when_clean_eV": -0.83, "largest_move_of_a_slab_atom_Å": 0.19, "wavenumbers_cm-1": "101 133 177 264 368 408 701 981 1043 1073 1347 1394 1409 1438 2905 2973 2978 3334", "poses_and_their_eV_above_it_on_the_structures_mesh": [["N to 2 Ru", 0.0], ["N to 1 Al and 1 Ru", 0.08], ["N to 1 Al and 1 Ru", 0.19]], "structure_Å": "C1 0.00 0.00 2.81; H2 -0.41 -0.81 3.43; H3 -0.84 0.60 2.43; H4 0.63 0.66 3.43; N5 0.80 -0.56 1.70; H6 1.55 -1.09 2.15; Ru(s) 1.61 0.62 0.15; Ru(s) -0.04 -1.73 0.15"}, "run_times": ["a search for a fragment's poses with the learned potential PET-MAD (70 atoms): 141 s on 16 vCPUs (Intel Xeon).", "relaxations with a learned potential, and not DFT (70 atoms): 21 s on one shared H100.", "rev-vdW-DF2 relaxation of a slab, 5 runs (64 to 70 atoms): 22 to 173 s each on 16 vCPUs (AMD EPYC, Intel Xeon).", "rev-vdW-DF2 single point on a slab, with a search for lower electronic states, 4 runs (64 to 70 atoms): 40 to 566 s each on 16 vCPUs (AMD EPYC, Intel Xeon).", "r²SCAN+rVV10 single point on a slab, with a search for lower electronic states, 2 runs (64 to 70 atoms): 60 to 80 s each on 16 vCPUs (AMD EPYC).", "optB88-vdW single point on a slab, with a search for lower electronic states, 2 runs (64 to 70 atoms): 61 to 73 s each on 16 vCPUs (Intel Xeon).", "RPBE single point on a slab, with a search for lower electronic states, 2 runs (64 to 70 atoms): 22 to 29 s each on 16 vCPUs (AMD EPYC, Intel Xeon).", "rev-vdW-DF2 force constants of an adsorbate by finite differences in the DFT code (70 atoms): 495 s on 16 vCPUs (AMD EPYC)."]}